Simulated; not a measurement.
{"formula": "NbF5", "space_group": "C2/m", "property": "relaxed structure and ground state", "method": {"name": "PBEsol", "program": "VASP 6.6.1", "in_general": "The crystal is relaxed with density functional theory in VASP, a plane-wave PAW code, using PBEsol, a GGA functional, with spin. DFT starts from a learned potential's guess (PET-MAD or PET-OMat) where that lies near the starting structure, and from the starting structure too where the guess goes far. A few collinear magnetic orders are tried wherever a moment survives, and the relaxation keeps the starting symmetry unless such an order lowers it. All this is at 0 K, for perfectly ordered crystals, without zero-point energy, spin–orbit coupling, a Hubbard U or long-range dispersion forces. VASP gives the energies, forces and stresses, and our own optimiser moves the atoms and the cell, with the stress corrected for the finite cutoff."}, "caution": "Some of these results are doubtful; see the notes after them.", "values": {"volume_Å3_per_atom": 18.87, "density_g_per_cm3": 2.76, "formation_energy_eV_per_atom": -3.111, "band_gap_eV": 5.04, "least_direct_gap_eV": 5.04, "magnetic_order": "none"}, "structure": {"cell": {"a": 10.394, "b": 15.048, "c": 5.798, "beta": 93.01}, "sites": [["Nb", "4g", 0, 0.195, 0], ["Nb", "4i", 0.2472, 0, 0.7804], ["F", "4i", 0.1388, 0, 0.5174], ["F", "4i", 0.2996, 0, 0.0923], ["F", "8j", 0.0899, 0.1735, 0.2795], ["F", "8j", 0.1137, 0.2757, 0.8892], ["F", "8j", 0.116, 0.0931, 0.8893], ["F", "8j", 0.1477, 0.4088, 0.3031]], "relaxed_in": "PBEsol", "starting_structure": "a calculated one from the Materials Project", "before_relaxation": {"space_group": "C2/m", "cell": {"a": 9.51, "b": 14.378, "c": 4.941, "beta": 98.57}, "sites": [["Nb", "4g", 0, 0.2051, 0], ["Nb", "4i", 0.2626, 0, 0.7419], ["F", "4i", 0.1276, 0, 0.4227], ["F", "4i", 0.3468, 0, 0.1153], ["F", "8j", 0.1129, 0.1861, 0.3434], ["F", "8j", 0.122, 0.2904, 0.873], ["F", "8j", 0.1235, 0.0963, 0.8799], ["F", "8j", 0.1273, 0.4021, 0.3538]]}}, "notes_on_the_results": {"notes": ["Relaxed NbF₅: space group C2/m, 24 atoms in the primitive cell, 18.87 Å³ per atom, 2.76 g/cm³", "Neighbours: Nb1 and Nb2 have 6 F at 1.83 to 2.08 Å [NbF₆ octahedron, uneven bonds, angles 82 to 97°]. F1, F2, F3, F4 and F6 have 1 Nb at 1.83 to 1.86 Å. F5 has 2 Nb at 2.07 and 2.08 Å (174° apart).", "The strongest bonds, judged by their lengths, form separate Nb₄F₂₀ groups, and the shortest contact between those is F–F at 2.88 Å.", "DFT ends in this structure from a learned potential's guess, which lay near the starting structure.", "Formation energy: −3.111 eV per atom, from bcc Nb (space group Im-3m) and F₂ molecules.", "Magnetism: no moments survive from a start with parallel spins.", "Band gap (PBEsol): 5.04 eV, direct, at a point near k = (0.67, 0, −0.47). The valence bands are as high at the zone-boundary point k = (0, 1, 0.5), to within 0.01 eV. The conduction bands are as low at the zone-boundary point k = (0, 1, 0), to within 0.01 eV. Here k is in the reciprocal axes of the conventional cell."], "on_the_method": {"caveats": ["Its layers, chains or molecules are all but unbound in this functional, so its volume probably depends on where the relaxation stopped."]}}, "run_times": {"this_calculation": ["VASP, PBEsol single point (24 atoms, 16 k-points, spin-polarised, light settings): 1.9 min on 32 vCPUs (AMD EPYC).", "The learned potential PET-OMat, finite-difference Hessian to precondition DFT's relaxation, 3 runs (24 atoms): 12 to 13 s each on 4 vCPUs (AMD EPYC), summing to 38 s.", "VASP, PBEsol relaxation, 3 runs (24 atoms): from 5.2 min (54 k-points, 3 steps) to 9.6 min (12 k-points, 11 steps) on 32 vCPUs, summing to 24 min.", "VASP, PBEsol single point with band energies (24 atoms, 24 k-points, bands at 130 k-points): 17 min on 32 vCPUs (AMD EPYC).", "Together these used 23 vCPU-hours."]}}